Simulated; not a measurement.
{"fragment": "Si3H8", "formula": "Si3H8", "covered_by": "PF3*, 2 in the cell, or 1.7 a nm²", "face": "NiSi₂(111)", "about": "Part of a network of reactions for the thermal atomic layer deposition of NiSi2 on itself. The slab was cut from the crystal at rev-vdW-DF2's lattice (a = 5.437 Å), and is 10.9 Å thick, with its lowest 50% of atoms held and Si outermost. In rev-vdW-DF2 it had the lowest surface energy of 18 endings of 9 low-index faces that aren't polar, each in its smallest cell, at chemical potentials midway between those of the film's equilibria with its two neighbouring solids. In rev-vdW-DF2's tests of this slab with Cl, CO and an adatom, a finer k-mesh than the energies' moved an energy of adsorption by up to 0.02 eV (2.5%), a wider cell (where the site was the same) by 0.009 eV (1.1%), and more held layers by 0.01 eV (1.2%), where the percentages are of those energies' mean size.", "method": "Plane-wave PAW DFT in our DFT code. rev-vdW-DF2 made the structures and vibrations, from starts that learned potentials proposed, and r²SCAN+rVV10, optB88-vdW and RPBE are single points on those structures. optB88-vdW is close kin to rev-vdW-DF2, so their agreement shows little. RPBE has no dispersion, so it binds large fragments too weakly, to the slab and to each other. A star marks what is adsorbed. Energies are electronic, with no zero-point energy unless they say so. PET-MAD ran with D3 dispersion. The slab is Ni36Si72, with its lowest 54 atoms held, in a cell of 1.15 nm² by 30 Å, with a dipole correction. Its k-mesh is 2×2 shifted for structures and 3×3 shifted for energies, which are extrapolated from a Gaussian smearing of 0.2 eV. Each energy had a search for lower electronic states. rev-vdW-DF2's also tested for a magnet, and the other methods have spin only where it found one. In a bond or a structure the slab's atoms are marked (s) and the layer's (l), and z is from the slab's highest atom under the layer alone. Atoms count as bonded within 1.22 times the sum of their covalent radii plus 0.1 Å, and hollows of different stacking aren't told apart. Wavenumbers are with the slab held still, so by the reduced mass the stretch of a bond to one of its atoms is too low, by up to about half where that atom is much the lighter. The layer is held still too, so the stretch of a heavy atom's bond to one of its light atoms can be several times too low. The layer's copies are spectators, and whatever the equation names is added to them. Every structure has that same count, which stay whole on the slab but are arranged anew, and its energy is taken against the layer alone, as its own search arranged it, which needn't be the lowest way. What is added can squeeze the spectators into the rest of a small cell, which can cost more than on a wide face at this coverage. Only a metal atom that is added, bare or in a complex, may bond to spectators, and not if one of its ligands is their like. Any other bond to one counts as another species, and so as another step. Whether such a layer would form, or last at a process's temperature, isn't tested here.", "the_layer_alone_in_rev-vdW-DF2": {"copies_by_their_bonds": {"P to 1 Si": 2}}, "known_errors": ["Against 9 binding energies of H, O and small molecules on Ru, Rh and Ir, derived from measurements, the mean absolute error was 0.33 eV (29% of the mean size) in rev-vdW-DF2, 0.49 (43%) in r²SCAN+rVV10, 0.33 (29%) in optB88-vdW and 0.29 (25%) in RPBE. In rev-vdW-DF2, all of them were too strong. RPBE's error is mostly that of NH₃ and two alkanes, which it binds too weakly or not at all. In rev-vdW-DF2, 7 differences between them of over 0.2 eV (0.61 on average) were 25% off, and 100% had the right sign. So rev-vdW-DF2 missed our pass mark (0.2 eV and 25%, with differences under 50% off and 85% right in sign). Trends between faces are barely tested. No measured case had a halogen, a precursor or a large ligand, or was on Mo or a compound.", "That check is of clean faces. Among spectators only two values were checked, water's binding among O on Ru and CO's barrier to burning among O on Rh (with 0.44 of a layer, against the measured 0.5), and the mean absolute error was 0.18 eV (20% of the mean size) in rev-vdW-DF2, 0.33 (37%) in r²SCAN+rVV10, 0.18 (21%) in optB88-vdW and 0.27 (30%) in RPBE. These are too few for a pass.", "A lower arrangement may exist. A fragment that is no step's reactant has seldom had such a start.", "Of 161 random states and tops on covered faces, a search twice as long from another seed found one lower by over 0.1 eV for 29 (18%), by 1.12 eV at most, and only a higher one for 25. It found one for 1 of the 2 that had none.", "In 14 random cases with no spin in the narrower cells, VASP's r²SCAN+rVV10 gave the saddles' heights over their two ends within 0.008 eV of this program's on average (1.0% of their mean size), and 0.04 eV at worst."], "search": "The learned potential PET-MAD relaxed 56 starts, and then 32 changes to the lowest. The starts brought the free molecule down onto the layer or into a hole in it, or took its poses from the clean face, so a lower form may lie behind a barrier. Another learned potential relaxed the lowest again. DFT relaxed 4 of the proposed structures.", "reaction": "Si3H8(g) → Si3H8*", "its_energy_eV": {"covered": {"rev-vdW-DF2": -0.62, "r²SCAN+rVV10": -0.56, "optB88-vdW": -0.77, "RPBE": 0.3, "range": "1.07 eV, 190% of their mean size (0.21 eV without RPBE)", "signs": "differ, but only by RPBE's"}, "clean": {"rev-vdW-DF2": -0.53, "r²SCAN+rVV10": -0.51, "optB88-vdW": -0.64, "RPBE": 0.29}}, "rise_from_the_clean_face_eV": {"rev-vdW-DF2": -0.09, "r²SCAN+rVV10": -0.05, "optB88-vdW": -0.13, "RPBE": 0.01, "range": "0.14 eV, of values near zero (0.08 eV without RPBE)", "signs": "too near zero to tell"}, "in_rev-vdW-DF2": {"bonded": "it lies clear of the slab", "bonded_on_the_clean_face": "no bond to the slab", "bonds_to_the_slab_Å": "none, and the nearest contact is 3.11 Å", "own_bonds_Å": {"Si1–H2": 1.5, "Si1–H3": 1.5, "Si1–H4": 1.5, "Si1–Si5": 2.35, "Si5–H6": 1.5, "Si5–H7": 1.5, "Si5–Si8": 2.35, "Si8–H9": 1.5, "Si8–H10": 1.5, "Si8–H11": 1.5}, "bader_charge_e": -0.05, "bader_charges_e": {"Si1": 1.93, "Si5": 1.27, "Si8": 1.93}, "work_function_eV": {"the_layer_alone": 4.33, "with_it": 4.4}, "wavenumbers_cm-1": "34 38 54 55 64 97 107 144 150 335 375 400 420 443 541 554 653 667 828 843 891 893 902 910 915 2103 2111 2117 2121 2130 2136 2149 2150", "to_the_nearest_spectators_Å": ["H4–F(l) 2.81", "Si8–F(l) 4.19"], "structure_Å": "Si1 0.00 0.00 3.42; H2 0.92 0.47 2.34; H3 0.59 0.42 4.73; H4 -1.32 0.68 3.26; Si5 -0.22 -2.34 3.43; H6 -1.08 -2.84 2.31; H7 -0.89 -2.73 4.72; Si8 1.92 -3.32 3.43; H9 2.57 -3.01 4.74; H10 1.86 -4.80 3.27; H11 2.79 -2.75 2.34; F(l) -4.12 0.69 3.06; F(l) 5.24 -5.82 2.93"}, "run_times": ["a search for a fragment's layers with the learned potential PET-MAD (144 atoms): 3,262 s on 16 vCPUs (AMD EPYC).", "anneals by molecular dynamics, and relaxations with a learned potential, and not DFT (116 atoms): 118 s on one shared H100.", "relaxations with a learned potential, and not DFT, 2 runs (116 to 127 atoms): 2 s each on one shared H100.", "rev-vdW-DF2 relaxation of a slab in our DFT code, 8 runs (116 to 127 atoms): 98 to 468 s each on 16 vCPUs (AMD EPYC, Intel Xeon).", "rev-vdW-DF2 single point on a slab in our DFT code, with a search for lower electronic states, 4 runs (116 to 127 atoms): 29 to 408 s each on 16 vCPUs (AMD EPYC).", "a search for a fragment's poses with the learned potential PET-MAD (119 atoms): 942 s on 16 vCPUs (AMD EPYC).", "a search for a fragment's poses among spectators with the learned potential PET-MAD (127 atoms): 771 s on 16 vCPUs (Intel Xeon).", "r²SCAN+rVV10 single point on a slab in our DFT code, with a search for lower electronic states, 2 runs (116 to 127 atoms): 179 to 554 s each on 16 vCPUs (AMD EPYC, Intel Xeon).", "optB88-vdW single point on a slab in our DFT code, with a search for lower electronic states, 2 runs (116 to 127 atoms): 65 to 109 s each on 16 vCPUs (AMD EPYC, Intel Xeon).", "RPBE single point on a slab in our DFT code, with a search for lower electronic states, 2 runs (116 to 127 atoms): 116 to 154 s each on 16 vCPUs (Intel Xeon).", "rev-vdW-DF2 force constants of an adsorbate by finite differences in our DFT code, 2 runs (127 atoms): 1,605 to 1,749 s each on 16 vCPUs (Intel Xeon)."]}